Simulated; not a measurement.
{"formula": "HgGaSbTe", "space_group": "R3m", "property": "electric field gradients and quadrupole couplings", "method": {"name": "r²SCAN+rVV10", "program": "dft", "known_error": "These runs use's own PAW data, which differ from the ground state's."}, "notes": ["The gradients are for atoms at rest. Vzz is the tensor's principal value of largest size. A coupling is the size of eQVzz/h, for the isotope's tabulated quadrupole moment Q (Stone, IAEA, INDC(NDS)-0833, 2021).", "Spin–orbit coupling is left out, which can move the gradients at and beside Hg, Sb and Te. In our tests it moved some heavy elements' by next to nothing, and Bi's in Bi₂Se₃ by over half.", "We haven't compared a gradient at Hg with measurement, so the known error doesn't cover it."], "caution": "Some of these results are doubtful; see the notes after them.", "structure": {"cell": {"a": 4.422, "c": 22.21}, "sites": [["Hg", "3a", 0, 0, 0], ["Ga", "3a", 0, 0, 0.4921], ["Sb", "3a", 0, 0, 0.1227], ["Te", "3a", 0, 0, 0.611]], "relaxed_in": "r²SCAN+rVV10", "starting_structure": "a calculated one, made by putting other elements into a structure from the Materials Project or the Crystallography Open Database and relaxing it with the learned potential PET-OMat"}, "values": {"sites": {"Hg": {"Vzz_1e21_V_per_m2": -16.9, "asymmetry": 0.0, "Vzz_axis": "along c (towards a neighbouring Sb)", "isotope": "201Hg", "quadrupole_coupling_size_MHz": 158, "highest_NQR_line_MHz": 79.2}, "Ga": {"Vzz_1e21_V_per_m2": 2.58, "asymmetry": 0.0, "isotope": "69Ga", "quadrupole_coupling_size_MHz": 10.7, "highest_NQR_line_MHz": 5.34}, "Sb": {"Vzz_1e21_V_per_m2": -0.48, "asymmetry": 0.0, "isotope": "121Sb", "quadrupole_coupling_size_MHz": 6.25, "highest_NQR_line_MHz": 1.88}, "Te": {"Vzz_1e21_V_per_m2": 17.2, "asymmetry": 0.0}}}, "ground_state": {"method": "r²SCAN+rVV10", "program": "dft", "energy_above_hull_meV_per_atom": 29, "magnetic_order": "none"}, "notes_on_the_results": {"notes": ["At Ga, Sb and Te, a coarser mesh of k-points may change the gradient by up to a quarter, or by 0.04 × 10²¹ V/m² where it is small.", "The remaining notes are on the crystal's structure and ground state.", "The ground state's bands, in r²SCAN+rVV10, touch or overlap only slightly, and that functional can close a real gap."]}, "run_times": {"this_property": ["r²SCAN+rVV10 single point with electric field gradients (4 atoms, 8,788 k-points): 2.1 min on 4 vCPUs (Intel Xeon).", "r²SCAN+rVV10 single point with electric field gradients on a coarser k-mesh as a check (4 atoms, 4,000 k-points): 2.5 min on 4 vCPUs (Intel Xeon).", "Together these used 18 vCPU-minutes."]}}